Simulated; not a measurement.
{"formula": "Cs2NaFeCl6", "space_group": "Fm-3m", "property": "the gap in a hybrid made for molecules, with unscreened exchange at long range", "method": {"name": "a long-range corrected hybrid, starting from the crystal as relaxed in r²SCAN+U+rVV10 (U = 2.5 eV on Fe)", "program": "dft", "settings": {"hybrid": "LC-wPBE"}, "run_in": "LC-ωPBE", "as_run": ["The DFT code calculated the crystal as relaxed in r²SCAN+U+rVV10, with no atom moved and in its magnetic order, in LC-ωPBE, which has no exact exchange at short range and 100% at long range, on PBE."], "in_general": "CAM-B3LYP (Yanai et al., 2004) and LC-ωPBE (Vydrov and Scuseria, 2006) lack a crystal's screening. Spin–orbit coupling and zero-point motion are left out. Allowing for those, in our tests CAM-B3LYP's gaps were 1 to 3 eV too wide in semiconductors and main-group oxides, and LC-ωPBE's 4 to 5, reaching 5 and 7 with partly filled d shells. CAM-B3LYP was within about 1 eV in alkali halides and alkaline-earth fluorides. The DFT code gives the levels and the moments. Our own scripts find the band edges, taking levels between the k-mesh's points from a like hybrid of shorter range."}, "values": {"band_gap_by_LC-ωPBE_in_eV": 8.44}, "structure": {"cell": {"a": 10.265}, "sites": [["Cs", "8c", 0.25, 0.25, 0.25], ["Na", "4a", 0, 0, 0], ["Fe", "4b", 0.5, 0.5, 0.5], ["Cl", "24e", 0.2664, 0, 0]], "relaxed_in": "r²SCAN+U+rVV10 (U = 2.5 eV on Fe)", "starting_structure": "a measured one from the Crystallography Open Database"}, "notes_on_the_results": {"notes": ["The DFT code calculated the crystal as relaxed in r²SCAN+U+rVV10, with no atom moved and in its magnetic order, in LC-ωPBE, which has no exact exchange at short range and 100% at long range, on PBE.", "Band gap (LC-ωPBE): 8.44 eV, indirect. The least direct gap is 8.46 eV. That is in the zone of the magnetic cell, which is twice as large as the crystal's primitive cell and folds its bands. r²SCAN+U+rVV10's own gap is 2.33 eV, and direct.", "Moments in LC-ωPBE: Fe 4.17 (4.09 before) μB, with a net moment of 0.00 μB per formula unit."]}, "run_times": {"this_calculation": ["LC-ωPBE single point (20 atoms, 18 k-points, spin-polarised): 2.9 min on 16 vCPUs (Intel Xeon).", "The DFT code, double-range-separated hybrid single point with band energies (20 atoms, 18 k-points, bands at 5 k-points, spin-polarised): 5.7 min on 16 vCPUs (Intel Xeon).", "Together these used 2.3 vCPU-hours."]}}